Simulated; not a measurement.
{"material": "amorphous SiO₂/largely crystalline HfO₂ with an oxide layer of 75% Gd and 25% Th", "family": "dipole layers between amorphous silica and largely crystalline hafnia", "design": {"dopant": "Gd", "codopant": "Th", "share": 25}, "added_cations_1e14_per_cm2": {"Gd": 5.44, "Th": 1.81}, "method": "Learned potentials made this structure. NEP89 quenched the two films, and PET-MAD relaxed them, and then, with every mass set to 25 u, melted the middle of the stack at 5000 K, held it at 3200 K for 4.5 ps, cooled it to 1400 K in 9 ps and then to 100 K, and relaxed it. r²SCAN in VASP at 420 eV (PAW, Γ point, dipole correction) then relaxed it for up to 12 steps, towards 0.12 eV/Å. Atoms tagged 0 stayed where the potentials put them, and those tagged 2 moved as one body. A threshold shift is the vacuum step of a blank, which is the same stack with a layer of HfO₂, less this stack's. The learned potential is poor for open 4f shells, so it melted Y in place of Gd, and only the DFT relaxation tells the two apart. There Gd is trivalent, with its 4f electrons held in the core, so their levels are left out of the gap. Our DFT code has no PAW file of Eu, Gd or Yb with 4f in the core, so VASP calculated these cells. The undoped ones are our DFT code's.", "check_against_measurements": "This method missed its check: for six elements, differences between mean shifts were 0.32 V off, where 0.25 was allowed and predicting no change gives 0.44. That supports a large change's direction, and not its size. The other quantities are unchecked. Measured with Gd alone, in other stacks: about −0.35 V from a cap of unknown dose, though +0.11 V without the gate's silicon overlayer (Caraveo-Frescas et al., Applied Physics Letters, 2012). No measured shift was compared for Th.", "limits": "There is no silicon channel, gate metal or fixed charge, and the layer was put at the interface by hand. The potentials have no explicit long-range electrostatics. PET-MAD's energies favour large dipoles more than r²SCAN's do, so it probably exaggerates differences between layers. The slab's free faces can set its gap. The melt's height is fixed by an assumed volume for each oxide, which the added thickness mostly repeats.", "note": "This is one small glass. Its step scatters from glass to glass by 0.6 to 1.2 V, depending on the layer, so only the mean of many is a prediction. A state's shares are of its weight inside VASP's PAW spheres, and another division would give other shares.", "zero_of_the_shifts": "The blank only adds HfO₂ to HfO₂, which should shift nothing, yet its vacuum step lies 0.26 ± 0.05 V from that of the stack with no layer, for an unknown cause. So the zero of these shifts is unsure by about that much, and those from the blank were mostly more negative than the measured ones.", "threshold_shift_of_all_cells_V": {"mean": -0.355, "standard_error": 0.073, "cells": 128, "mean_from_the_stack_with_no_layer": -0.09}, "r2SCAN": {"vacuum_step_hafnia_less_silica_eV": -0.331, "slab_gap_eV": 4.219, "highest_filled_state_shares": {"Si": 0.0, "O": 0.92, "Hf": 0.07, "Gd": 0.01, "Th": 0.0}, "lowest_empty_state_shares": {"Si": 0.23, "O": 0.44, "Hf": 0.04, "Gd": 0.25, "Th": 0.05}, "threshold_shift_V": -1.448, "largest_force_left_eV_per_angstrom": 0.687, "dopants": {"Gd": {"effective_coordination_number": 5.36, "oxygen_bond_angstrom": 2.289, "share_of_its_oxygens_on_Si": 0.56, "share_of_its_oxygens_on_Hf": 0.52}, "Th": {"effective_coordination_number": 5.56, "oxygen_bond_angstrom": 2.345, "share_of_its_oxygens_on_Si": 0.42, "share_of_its_oxygens_on_Hf": 0.75}}, "Si_O_Si_bridges": 38, "oxygens_on_one_Si": 19, "O_O_bonds": 0}, "structure_from_the_learned_potentials": {"cell_angstrom": [10.5, 10.5, 29.0], "elements": "Si O O Si O O O O O O O O O O Si O O O O Si O Si O Si O O O Si O O Si O Si Si O O O O O Si O O Si Si Si Si Si O O O O O O Si Si O O O Si Si Si Si O O O O O O Si Si O O O O O Hf O O Hf Hf O O O Hf Hf O Hf O Hf O O Hf O O O O O O O O O O Hf Hf O Hf O Hf Hf Hf O O Hf O O O O O O O O Hf O O O O O O Hf O O Hf O Hf Hf O Hf O Hf Hf Hf O O O O O O Gd Gd O Gd O Gd O O O O O Gd Th Th O Gd O O", "tags": "011000001100101101111111010100100110011011101011111001101100001100000110122221121212221222111222221221211121111121112211121121211222111122212122111111111111111111111", "positions_angstrom": [[5.218, 5.362, 7.865], [0.902, 6.139, 11.735], [10.071, 2.419, 8.693], [4.324, 3.213, 5.976], [1.137, 1.319, 5.792], [6.629, 0.207, 5.994], [0.399, 10.289, 7.946], [4.559, 6.758, 7.306], [2.789, 5.698, 9.959], [3.168, 0.902, 9.576], [2.836, 3.386, 5.334], [2.194, 7.564, 6.522], [0.926, 7.727, 9.545], [7.838, 1.337, 8.111], [0.901, 3.257, 8.98], [8.608, 6.428, 9.769], [4.456, 1.588, 6.104], [9.558, 9.398, 10.07], [4.614, 5.418, 11.994], [8.105, 1.052, 12.01], [5.327, 5.444, 9.483], [4.108, 10.126, 9.247], [0.955, 9.19, 12.206], [5.51, 5.182, 13.39], [0.028, 6.51, 5.373], [7.02, 10.476, 11.477], [10.154, 7.907, 7.527], [1.276, 6.286, 10.222], [5.563, 3.87, 5.1], [4.366, 4.037, 7.398], [1.459, 9.251, 15.599], [4.326, 9.26, 6.153], [7.028, 4.199, 5.802], [9.126, 5.197, 8.958], [9.112, 8.023, 12.361], [3.38, 8.829, 8.518], [7.637, 2.713, 6.01], [4.727, 9.656, 10.669], [7.021, 5.58, 12.989], [1.472, 2.885, 6.07], [2.11, 4.03, 15.045], [5.968, 8.334, 12.553], [5.631, 9.833, 12.02], [0.607, 7.782, 6.203], [0.517, 3.68, 14.872], [0.201, 0.11, 6.324], [9.947, 9.258, 11.703], [4.068, 3.334, 10.442], [9.483, 0.221, 12.328], [8.134, 3.926, 9.178], [5.128, 0.152, 13.322], [1.792, 2.91, 7.662], [9.182, 0.542, 6.013], [4.14, 4.949, 10.532], [8.53, 2.349, 9.178], [9.522, 5.233, 7.423], [7.689, 1.787, 13.37], [1.579, 2.811, 10.334], [10.381, 8.952, 8.759], [7.81, 1.194, 6.51], [5.103, 0.162, 6.546], [3.623, 8.076, 7.092], [0.34, 4.882, 9.41], [8.39, 1.963, 10.715], [5.194, 0.178, 8.154], [0.514, 9.245, 5.489], [6.644, 5.122, 7.097], [0.252, 3.848, 5.597], [9.777, 5.136, 5.836], [3.012, 2.102, 10.681], [7.153, 7.691, 16.16], [8.309, 4.967, 5.114], [10.388, 6.891, 19.899], [5.375, 8.402, 22.076], [5.376, 5.684, 21.891], [1.878, 6.938, 23.473], [1.877, 5.684, 21.891], [7.212, 9.85, 20.232], [1.872, 0.664, 19.8], [5.373, 1.682, 23.464], [1.761, 1.517, 17.937], [3.623, 0.39, 23.829], [3.199, 9.639, 19.374], [7.124, 9.52, 22.362], [0.125, 4.275, 22.379], [1.872, 3.158, 22.082], [5.324, 5.334, 19.316], [7.121, 2.83, 23.899], [8.872, 1.683, 23.467], [8.874, 3.161, 22.086], [3.512, 1.716, 20.166], [0.273, 2.985, 18.268], [0.203, 9.702, 20.125], [7.124, 8.084, 23.895], [1.868, 0.434, 21.878], [8.879, 5.689, 21.897], [8.871, 0.436, 21.878], [1.877, 8.405, 22.075], [0.093, 4.348, 20.218], [0.122, 2.829, 23.9], [5.373, 0.432, 21.877], [5.3, 7.443, 19.255], [3.624, 4.272, 22.371], [3.661, 7.97, 18.253], [8.983, 1.685, 17.833], [7.309, 3.125, 17.974], [3.626, 8.086, 23.894], [1.744, 5.515, 19.708], [5.919, 1.677, 14.584], [0.051, 8.265, 18.419], [6.52, 4.974, 17.354], [3.604, 4.826, 20.241], [5.375, 6.936, 23.474], [7.086, 4.709, 20.214], [8.953, 9.594, 18.14], [5.373, 3.198, 18.73], [7.121, 0.388, 23.834], [3.628, 5.641, 23.846], [2.56, 10.378, 15.099], [4.511, 8.885, 16.703], [0.228, 2.33, 13.953], [3.626, 9.521, 22.358], [4.445, 2.09, 15.903], [0.051, 9.975, 15.092], [7.126, 5.641, 23.852], [1.692, 4.355, 18.111], [8.876, 8.407, 22.084], [1.717, 7.84, 14.9], [8.92, 0.515, 19.681], [5.375, 3.157, 22.08], [0.133, 5.642, 23.854], [1.871, 1.682, 23.466], [10.212, 5.036, 14.508], [5.452, 1.409, 19.902], [8.915, 5.572, 19.847], [7.231, 2.549, 16.01], [0.126, 9.523, 22.36], [0.12, 0.388, 23.835], [8.878, 6.94, 23.48], [8.212, 6.205, 16.84], [7.124, 4.275, 22.376], [0.09, 1.759, 19.908], [3.622, 2.83, 23.895], [0.13, 8.086, 23.893], [6.886, 10.498, 15.352], [2.954, 1.551, 12.15], [9.979, 7.098, 16.894], [5.66, 8.496, 14.866], [1.444, 0.623, 13.302], [5.513, 0.372, 18.259], [0.314, 6.907, 13.612], [3.997, 5.896, 17.703], [6.778, 8.93, 18.253], [1.569, 9.214, 17.228], [7.973, 6.939, 18.663], [8.983, 4.412, 18.111], [7.434, 2.008, 19.772], [10.401, 3.01, 16.246], [7.392, 6.976, 11.506], [9.024, 1.108, 15.581], [3.993, 4.404, 16.071], [4.906, 6.131, 14.586], [3.561, 0.5, 17.066], [5.328, 3.676, 13.994], [1.926, 7.237, 18.778]]}, "structure_after_r2SCAN": {"cell_angstrom": [10.5, 10.5, 29.0], "elements": "Si O O Si O O O O O O O O O O Si O O O O Si O Si O Si O O O Si O O Si O Si Si O O O O O Si O O Si Si Si Si Si O O O O O O Si Si O O O Si Si Si Si O O O O O O Si Si O O O O O Hf O O Hf Hf O O O Hf Hf O Hf O Hf O O Hf O O O O O O O O O O Hf Hf O Hf O Hf Hf Hf O O Hf O O O O O O O O Hf O O O O O O Hf O O Hf O Hf Hf O Hf O Hf Hf Hf O O O O O O Gd Gd O Gd O Gd O O O O O Gd Th Th O Gd O O", "tags": "011000001100101101111111010100100110011011101011111001101100001100000110122221121212221222111222221221211121111121112211121121211222111122212122111111111111111111111", "positions_angstrom": [[5.218, 5.362, 7.865], [0.856, 6.113, 11.765], [10.083, 2.413, 8.657], [4.324, 3.213, 5.976], [1.137, 1.319, 5.792], [6.629, 0.207, 5.994], [0.399, 10.289, 7.946], [4.559, 6.758, 7.306], [2.781, 5.725, 9.984], [3.18, 0.938, 9.56], [2.836, 3.386, 5.334], [2.194, 7.564, 6.522], [0.919, 7.724, 9.543], [7.838, 1.337, 8.111], [0.901, 3.256, 8.984], [8.626, 6.405, 9.79], [4.456, 1.588, 6.104], [9.502, 9.353, 10.047], [4.719, 5.467, 11.904], [7.989, 0.955, 11.908], [5.336, 5.443, 9.46], [4.074, 10.135, 9.219], [0.958, 9.384, 11.974], [5.324, 5.076, 13.397], [0.028, 6.51, 5.373], [6.883, 10.487, 11.24], [10.154, 7.907, 7.527], [1.264, 6.308, 10.268], [5.563, 3.87, 5.1], [4.366, 4.037, 7.398], [1.449, 9.22, 15.427], [4.326, 9.26, 6.153], [7.028, 4.199, 5.802], [9.147, 5.185, 8.966], [9.216, 7.866, 12.372], [3.38, 8.829, 8.518], [7.637, 2.713, 6.01], [4.609, 9.55, 10.602], [6.848, 5.572, 13.362], [1.472, 2.885, 6.07], [1.342, 4.499, 14.493], [6.015, 8.238, 12.33], [5.594, 9.734, 11.853], [0.607, 7.782, 6.203], [-0.085, 3.59, 14.429], [0.201, 0.11, 6.324], [9.913, 9.17, 11.686], [4.069, 3.364, 10.417], [9.227, 0.013, 12.412], [8.161, 3.911, 9.216], [5.003, -0.031, 13.156], [1.792, 2.91, 7.662], [9.182, 0.542, 6.013], [4.144, 4.975, 10.495], [8.553, 2.333, 9.171], [9.522, 5.233, 7.423], [7.415, 1.658, 13.226], [1.582, 2.796, 10.328], [10.381, 8.952, 8.759], [7.81, 1.194, 6.51], [5.103, 0.162, 6.546], [3.623, 8.076, 7.092], [0.345, 4.867, 9.408], [8.469, 1.871, 10.688], [5.194, 0.178, 8.154], [0.514, 9.245, 5.489], [6.644, 5.122, 7.097], [0.252, 3.848, 5.597], [9.777, 5.136, 5.836], [3.03, 2.126, 10.681], [6.97, 7.447, 15.632], [8.309, 4.967, 5.114], [10.369, 6.512, 19.367], [5.207, 8.006, 21.407], [5.208, 5.287, 21.223], [1.71, 6.541, 22.805], [1.709, 5.288, 21.223], [7.185, 9.392, 19.628], [1.547, 0.111, 19.101], [5.205, 1.286, 22.796], [1.472, 1.245, 17.376], [3.455, -0.007, 23.161], [3.069, 9.004, 19.431], [6.956, 9.124, 21.693], [-0.043, 3.879, 21.711], [1.704, 2.761, 21.414], [5.178, 5.076, 18.862], [6.953, 2.433, 23.23], [8.704, 1.286, 22.799], [8.706, 2.764, 21.418], [3.299, 1.13, 19.162], [0.093, 2.64, 17.746], [-0.084, 9.263, 19.484], [6.956, 7.688, 23.227], [1.7, 0.038, 21.21], [8.711, 5.292, 21.229], [8.703, 0.039, 21.21], [1.709, 8.008, 21.407], [-0.023, 3.988, 19.521], [-0.046, 2.433, 23.232], [5.205, 0.035, 21.209], [5.202, 7.117, 18.751], [3.456, 3.876, 21.703], [3.444, 7.712, 17.948], [8.768, 1.557, 17.463], [7.153, 2.985, 17.603], [3.458, 7.69, 23.226], [1.615, 5.193, 19.039], [5.644, 1.619, 14.326], [-0.253, 7.865, 17.848], [6.494, 4.871, 16.978], [3.408, 4.434, 19.656], [5.208, 6.54, 22.806], [7.018, 4.377, 19.566], [8.796, 9.498, 17.377], [5.205, 2.99, 18.263], [6.953, -0.009, 23.166], [3.46, 5.244, 23.178], [2.517, 10.326, 14.881], [4.345, 8.721, 16.53], [-0.044, 2.553, 13.193], [3.458, 9.124, 21.689], [4.065, 2.101, 15.551], [0.035, 9.833, 14.866], [6.958, 5.245, 23.183], [1.583, 4.01, 17.403], [8.708, 8.011, 21.415], [1.837, 7.779, 14.842], [8.68, 0.228, 19.126], [5.207, 2.76, 21.412], [-0.035, 5.245, 23.186], [1.703, 1.286, 22.798], [9.31, 4.844, 14.535], [5.272, 1.244, 19.442], [8.807, 5.316, 19.176], [6.923, 2.255, 15.755], [-0.042, 9.126, 21.691], [-0.048, -0.009, 23.166], [8.71, 6.543, 22.811], [8.087, 5.875, 16.034], [6.956, 3.878, 21.708], [-0.06, 1.339, 19.38], [3.454, 2.434, 23.227], [-0.038, 7.689, 23.225], [6.552, 10.223, 15.188], [3.002, 1.604, 12.163], [9.841, 6.976, 16.05], [5.259, 8.263, 14.555], [1.284, 0.736, 13.171], [5.525, 0.172, 17.875], [0.325, 6.593, 13.865], [3.767, 5.616, 17.39], [6.592, 8.616, 17.643], [1.473, 9.18, 17.097], [8.21, 6.808, 17.982], [8.924, 4.204, 17.457], [7.255, 1.732, 19.374], [10.234, 2.542, 15.695], [7.468, 6.738, 11.656], [8.619, 0.545, 15.421], [3.265, 4.254, 15.743], [4.442, 5.92, 14.469], [3.554, 0.462, 16.829], [5.099, 3.514, 13.716], [1.64, 6.846, 17.911]]}, "run_times": ["melt and quench of 2 cells with the learned potential PET-MAD, 64 runs (165 atoms): 2,091 to 6,829 s each on 4 vCPUs (AMD EPYC, Intel Xeon).", "r²SCAN relaxation in VASP, 128 runs (165 atoms): 1,042 to 4,880 s each on 16 vCPUs (AMD EPYC, Intel Xeon).", "HSE06 single point in VASP, 4 runs (165 atoms): 1,781 to 2,546 s each on 16 vCPUs (AMD EPYC)."]}